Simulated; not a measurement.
{"formula": "LuNbO4", "space_group": "I4_1/a", "property": "point defect", "of": {"defect": "O vacancy"}, "method": {"name": "r²SCAN supercell at one k-point, searched from several starting structures in PBEsol, corrected for its size, and set against HSE06's band edges", "program": "VASP 6.6.1, with our DFT code for the band edges and the permittivity, and pydefect 0.10.1 for the correction", "known_error": "Seven anion vacancies' levels were 0.6 eV from measured ones on average; formation energies were 0.5 eV off for Schottky and Frenkel pairs, nearly all in halides, and a like calculation of neutral oxygen vacancies was 0.8 eV off."}, "notes": ["Charges from +2 to 0 were calculated, in a supercell of 60 atoms whose images lie 9.8 Å apart. There, at one mean-value k-point, away from Γ, VASP relaxed six defect structures with PBEsol, and then, with r²SCAN, the best at each charge that the defect held. A relaxation stops, often at its first step in the second functional, once it is predicted to gain under 4 meV more in the first or 8 meV in the second, and that gain is counted. One that runs out of steps may have up to 50 meV left. The size correction (after Kumagai and Oba) uses a static permittivity of 15 to 23 by axis.", "In such a compound of Nb, HSE06's gap may be too wide as well as too narrow, and the levels' depths err with it. The edges' error also passes into the formation energies of charged states, and of those with a shallow or localised carrier.", "The remaining notes are on the crystal's structure and ground state.", "In a wide-gap oxide of Ti, V, Nb, Ta, Mo or W, the gap in r²SCAN is typically 0 to 15% below the measured edge of absorption, by our tests."], "caution": "Some of these results are doubtful; see the notes after them.", "values": {"host_band_gap_eV": 5.35, "stable_charges": [2, 1, 0], "further_charges_may_be_stable": true, "transition_levels": [{"charges": "+2/+1", "above_valence_band_eV": 3.31, "below_conduction_band_eV": 2.04}, {"charges": "+1/0", "above_valence_band_eV": 4.01, "below_conduction_band_eV": 1.34}], "formation_energy_with_fermi_level_at_valence_band_top_eV": {"+2": -5.55, "+1": -2.24, "0": 1.77}, "formation_energy_with_fermi_level_in_mid_gap_eV": -0.2, "growth_for_these_energies": {"favours_the_defect": "most", "chemical_potentials_from_elements_at_0_K_eV": {"O": -4.3}, "in_equilibrium_with": ["solid Lu₂O₃ from the Materials Project", "solid NbO from the Materials Project"]}, "opposite_growth": {"chemical_potentials_from_elements_at_0_K_eV": {"O": -1.1}, "in_equilibrium_with": ["O₂ gas at 1000 K and 1 bar"], "adds_to_formation_energy_eV": 3.2}, "unpaired_electrons": {"+2": 0, "+1": 1, "0": 0}, "capture_of_a_carrier": {"charge_before": 1, "captures": "hole", "zero_phonon_line_eV": 3.31, "relaxation_energy_eV": 1.16, "mean_phonon_energy_meV": 49, "huang_rhys_factor": 23.5, "classical_barrier_to_nonradiative_capture_eV": 1.0, "emission_peak_if_radiative_eV": 2.16, "emission_width_at_300_K_eV": 0.65}}, "structure": {"origin_choice": 2, "cell": {"a": 5.134, "c": 10.816}, "sites": [["Lu", "4a", 0, 0.25, 0.125], ["Nb", "4b", 0, 0.25, 0.625], ["O", "16f", 0.1828, 0.0024, 0.2845]], "relaxed_in": "r²SCAN", "starting_structure": "a guess, made by putting other elements into another crystal's structure, and relaxing or resizing it with learned potentials"}, "ground_state": {"method": "r²SCAN", "program": "our DFT code", "energy_above_hull_meV_per_atom": 0, "magnetic_order": "none"}, "notes_on_the_results": {"notes": ["Aligned by the mean electrostatic potential, HSE06's valence-band top lies 0.72 eV below r²SCAN's, and its conduction-band bottom 0.46 eV above r²SCAN's, whose gap is 4.16 eV with the supercell's settings. Unless it is said below, a deep level stays put while those edges move, so its depth changes by that edge's shift.", "At a charge of +2, its nearest Nb (at first 1.88 Å away) moves about 0.35 Å outwards, and its nearest Lu (at first 2.29 Å away) moves about 0.2 Å outwards. At a charge of +1, with one unpaired electron and 77% of the atoms' spin on one Nb, its nearest Nb (at first 1.88 Å away) moves by under 0.05 Å on average, and its nearest Lu (at first 2.29 Å away) moves about 0.15 Å outwards. At a charge of 0, its nearest Nb (at first 1.88 Å away) moves about 0.1 Å inwards, and its nearest Lu (at first 2.29 Å away) moves about 0.05 Å outwards.", "At a charge of +1 the defect can capture a hole from the valence-band top, which frees 3.31 eV. The atoms then move, by 4.2 amu^½ Å in mass-weighted distance, and give 1.16 eV to phonons, so the emission peaks at 2.16 eV. Of that relaxation, 0.37 eV is the correction for the cell's size, mostly for the ions' polarisation beyond it. The motion and its forces are only those within the cell. By the forces that set off that motion, the phonons' mean energy is 49 meV, and so the Huang–Rhys factor is 24. That makes the band 0.56 eV wide at half its height in the cold, and 0.65 eV at 300 K. The two states' parabolas cross 1.0 eV up, which is the classical barrier to capture without light. Any error in HSE06's gap passes into these energies. Stiff modes rule the phonons' mean energy, so the Huang–Rhys factor is a lower bound. The hole is taken from its band's edge, though by this method it first traps itself in this crystal, by 0.35 eV, which would lower the zero-phonon line by as much. In our tests in GaN, this method's emission peaks were 0.15 to 0.9 eV too low.", "No run was made at a negative charge, since the search stops where PBEsol shows no level of the defect's own for more electrons, so such a state isn't ruled out.", "O₂ is taken as no richer than at 1000 K and 1 bar, and all else is at 0 K. With the Fermi level less than 2.78 eV above the valence-band top its energy is below zero, so it would form until it had pushed the Fermi level back.", "Another form of this crystal is 2 meV per atom lower, so this one may be unstable to a distortion that this supercell can't hold."]}, "run_times": {"this_property": ["Our DFT code, r²SCAN single point (12 atoms, 75 k-points): 7 s on 4 vCPUs (AMD EPYC).", "Our DFT code, HSE06 single point with band energies (12 atoms, 32 k-points, bands at 2 k-points): 26 s on 16 vCPUs (AMD EPYC).", "Our DFT code, r²SCAN single point with band energies (12 atoms, 128 k-points, bands at 4 k-points): 8 s on 4 vCPUs (AMD EPYC).", "Our DFT code, r²SCAN DFPT Γ-point phonons, permittivity and Born charges with their ground state (12 atoms, 75 k-points, further k-points of its own for the field's response): 24 s on 16 vCPUs (AMD EPYC).", "pydefect, finite-size charge corrections, 8 runs: 2 to 3 s each on 4 vCPUs (AMD EPYC), summing to 18 s.", "Its runs, timed or not, include those on the perfect crystal, and any on an element, but not those behind its hull of competing phases."]}}